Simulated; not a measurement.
{"step": "Al(CH3)3* → Al(CH3)2* + CH3*", "covered_by": "CH3*, 6 in the cell, or 6.6 a nm²", "face": "CoAl(110)", "about": "Part of a network of reactions for the thermal atomic layer deposition of CoAl on itself. The slab was cut from the crystal at rev-vdW-DF2's lattice (a = 2.839 Å), and is 6.2 Å thick, with its lowest 50% of atoms held and Al and Co outermost. It's the face that NiAl and RhAl have lowest in rev-vdW-DF2, and its surface energy is 5% above that of CoAl's own lowest, (210), at the middle of the film's range of chemical potentials. In rev-vdW-DF2's tests of this slab with Cl, CO and an adatom, a finer k-mesh than the energies' moved an energy of adsorption by up to 0.02 eV (0.8%), a wider cell (where the site was the same) by 0.006 eV (0.3%), and more held layers by 0.04 eV (1.9%), where the percentages are of those energies' mean size. The clean slab has no moment in rev-vdW-DF2, but r²SCAN+rVV10 has a magnetic state that is 41 meV an atom lower, which isn't used.", "method": "Plane-wave PAW DFT in our DFT code. rev-vdW-DF2 made the structures and vibrations, from starts that learned potentials proposed, and r²SCAN+rVV10, optB88-vdW and RPBE are single points on those structures. optB88-vdW is close kin to rev-vdW-DF2, so their agreement shows little. RPBE has no dispersion, so it binds large fragments too weakly, to the slab and to each other. A star marks what is adsorbed. Energies are electronic, with no zero-point energy unless they say so. PET-MAD ran with D3 dispersion. The slab is Al32Co32, with its lowest 32 atoms held, in a cell of 0.91 nm² by 25 Å, with a dipole correction. Its k-mesh is 2×2 shifted for structures and 3×3 shifted for energies, which are extrapolated from a Gaussian smearing of 0.2 eV. Each energy had a search for lower electronic states. rev-vdW-DF2's also tested for a magnet, and the other methods have spin only where it found one. In a bond or a structure the slab's atoms are marked (s) and the layer's (l), and z is from the slab's highest atom under the layer alone. Atoms count as bonded within 1.22 times the sum of their covalent radii plus 0.1 Å, and hollows of different stacking aren't told apart. Wavenumbers are with the slab held still, so by the reduced mass the stretch of a bond to one of its atoms is too low, by up to about half where that atom is much the lighter. The layer is held still too, so the stretch of a heavy atom's bond to one of its light atoms can be several times too low. The layer's copies are spectators, and whatever the equation names is added to them. Every structure has that same count, which stay whole on the slab but are arranged anew, and its energy is taken against the layer alone, as its own search arranged it, which needn't be the lowest way. What is added can squeeze the spectators into the rest of a small cell, which can cost more than on a wide face at this coverage. Only a metal atom that is added, bare or in a complex, may bond to spectators, and not if one of its ligands is their like. Any other bond to one counts as another species, and so as another step. Whether such a layer would form, or last at a process's temperature, isn't tested here. Each reactant and product is at its lowest found, in a cell of its own with the whole layer. But Al(CH3)3* was sought by landing the free molecule, so a lower form may lie behind a barrier. A path may pass through such a form, and the values still count from the given one.", "the_layer_alone_in_rev-vdW-DF2": {"copies_by_their_bonds": {"C to 1 Al and 1 Co": 2, "C to 1 Co": 2, "C to 1 Al and 2 Co": 2}}, "search": "The learned potential PET-MAD began 36 scans and 80 guesses with the bonds half made, tried tops in 48 further arrangements of the spectators, and refined the lowest. DFT tried 4 of its lowest paths, and a lower one may exist. Moves between sites, of the spectators too, are taken to be faster than the step.", "known_errors": ["Against 15 barriers of small molecules on Ru, Rh, Ir and NiAl, derived from measurements (three are those of functionals that match molecular beams, one of them RPBE), the mean absolute error was 0.41 eV (46% of the mean size) in rev-vdW-DF2, 0.50 (55%) in r²SCAN+rVV10, 0.35 (39%) in optB88-vdW and 0.16 (18%) in RPBE. On average rev-vdW-DF2 put the 7 from the gas 0.56 eV (77%) too low, the 5 splittings on the surface 0.29 eV (31%) too low and the 3 recombinations 0.28 eV (22%) too high. In rev-vdW-DF2, 29 differences between them of over 0.2 eV (0.87 on average) were 58% off, and 86% had the right sign. So rev-vdW-DF2 missed our pass mark (0.2 eV and 25%, with differences under 50% off and 85% right in sign). RPBE met it. Trends between faces are barely tested. No measured case had a halogen, a precursor or a large ligand, or was on Mo or a silicide.", "In all 26 whole reactions that were checked against tabulated enthalpies (of metal halides, carbonyls and RuO₄), all four methods put the way from the gaseous precursor to the film too far uphill, by a mean 1.6 to 1.9 eV a molecule (47% to 57% of the mean size). Their spread doesn't show this error, and how it's shared among the steps is unknown.", "That check is of clean faces. Among spectators only two values were checked, water's binding among O on Ru and CO's barrier to burning among O on Rh (with 0.44 of a layer, against the measured 0.5), and the mean absolute error was 0.18 eV (20% of the mean size) in rev-vdW-DF2, 0.33 (37%) in r²SCAN+rVV10, 0.18 (21%) in optB88-vdW and 0.27 (30%) in RPBE. These are too few for a pass.", "A lower arrangement may exist. A fragment that is no step's reactant has seldom had such a start.", "Of 161 random states and tops on covered faces, a search twice as long from another seed found one lower by over 0.1 eV for 29 (18%), by 1.12 eV at most, and only a higher one for 25. It found one for 1 of the 2 that had none.", "In 14 random cases with no spin in the narrower cells, VASP's r²SCAN+rVV10 gave the saddles' heights over their two ends within 0.008 eV of this program's on average (1.0% of their mean size), and 0.04 eV at worst."], "outcome": "On the lowest proposed path DFT couldn't converge this step's saddle, so the barrier is only an estimate, which may be too high or too low. The top is no stationary point: DFT relaxed it with its reacting coordinates held where PET-MAD's path was highest, and with springs on any other bond within the adsorbate that was about to part. Its distances from the slab were held too, as a first relaxation slid away from that point or was otherwise unsound. ", "top_above_the_reactants_eV": {"clean": {"rev-vdW-DF2": 0.06, "r²SCAN+rVV10": 0.08, "optB88-vdW": 0.08, "RPBE": 0.09}}, "top_above_the_free_molecule_eV": {"clean": {"rev-vdW-DF2": -1.27, "optB88-vdW": -1.12, "RPBE": -0.09}}, "top_above_the_products_eV": {"clean": {"rev-vdW-DF2": 0.65, "r²SCAN+rVV10": 0.57, "optB88-vdW": 0.67, "RPBE": 0.78}}, "reaction_energy_eV": {"covered": {"rev-vdW-DF2": 0.07, "r²SCAN+rVV10": 0.0, "optB88-vdW": 0.29, "signs": "too near zero to tell"}, "clean": {"rev-vdW-DF2": -0.59, "r²SCAN+rVV10": -0.49, "optB88-vdW": -0.59, "RPBE": -0.69}}, "in_rev-vdW-DF2": {"apart": {"Al(CH3)3*": "it lies clear of the slab", "Al(CH3)2*": "Al to 2 Al and 2 Co", "CH3*": "C to 1 Co"}, "at_the_top": {"bonds_to_the_slab_Å": {"Al1–Co(s)": [2.27, 2.97], "Al1–Al(s)": [2.52, 2.97], "C2–Co(s)": [2.27], "C6–Al(s)": [2.1]}, "own_bonds_Å": {"Al1–C2": 2.08, "Al1–H3": 2.02, "Al1–C10": 1.96}, "bader_charge_e": -0.38, "bader_charges_e": {"Al1": 1.69, "C2": -0.61, "C6": -0.66, "C10": -0.71}, "work_function_eV": {"the_layer_alone": 4.19, "with_it": 3.74}, "to_the_nearest_spectators_Å": ["H4–H(l) 1.92", "H5–H(l) 1.97", "H7–H(l) 2.05"], "structure_Å": "Al1 0.00 0.00 1.97; C2 2.07 -0.05 2.20; H3 1.59 -0.24 3.20; H4 2.76 -0.90 2.17; H5 2.61 0.87 2.38; C6 0.54 2.55 2.58; H7 1.57 2.42 2.95; H8 -0.10 1.91 3.22; H9 0.22 3.55 2.90; C10 -1.04 -0.47 3.57; H11 -2.10 -0.18 3.48; H12 -1.01 -1.56 3.74; H13 -0.65 0.01 4.49; Al(s) -1.32 0.25 -0.16; Al(s) 0.39 2.54 0.49; Co(s) 1.26 0.19 0.09; Co(s) -0.56 -2.13 -0.03; H(l) 3.25 -2.75 2.31; H(l) 4.47 0.26 2.15; H(l) 3.03 2.69 1.54"}}, "notes": ["Al(CH3)3* is bound differently on the clean face (Al to 1 Al and 2 Co; C to 1 Co (×2)), so the two faces' values are of unlike states.", "In RPBE the reactant lies above the free molecule at this structure, so barriers and rates from that state mean little there."], "doubts": ["Some of these results are doubtful; see the notes after them."], "notes_on_the_results": {"doubts": ["In rev-vdW-DF2 1 of 4 starts of Al(CH3)3* on the clean face didn't stay as they were. The lowest of those became Al(CH3)2* + CH3*, 0.58 eV below the given state, which may be short-lived.", "On PET-MAD 50 of 112 starts of Al(CH3)3* on the clean face broke up, so it may split as it lands. Its state is only the lowest that stayed whole.", "In rev-vdW-DF2 1 of 5 starts of Al(CH3)2* didn't stay as they were. The lowest of those bonded to a spectator, or changed or pushed off one, 0.13 eV above the given state.", "In rev-vdW-DF2 3 of 5 starts of Al(CH3)2* on the clean face didn't stay as they were. The lowest of those became Al(CH3)* + CH3*, 0.47 eV below the given state, which may be short-lived."]}, "run_times": ["a search for a fragment's layers with the learned potential PET-MAD (116 atoms): 4,839 s on 16 vCPUs (AMD EPYC).", "anneals by molecular dynamics, and relaxations with a learned potential, and not DFT (88 atoms): 26 s on one shared H100.", "relaxations with a learned potential, and not DFT (88 atoms): 2 s on one shared H100.", "rev-vdW-DF2 relaxation of a slab in our DFT code, 5 runs (88 atoms): 83 to 167 s each on 16 vCPUs (AMD EPYC, Intel Xeon).", "rev-vdW-DF2 single point on a slab in our DFT code, with a search for lower electronic states, 4 runs (88 to 101 atoms): 49 to 1,759 s each on 16 vCPUs (AMD EPYC, Intel Xeon).", "a search for a fragment's poses with the learned potential PET-MAD (77 atoms): 1,484 s on 16 vCPUs (AMD EPYC).", "a search for a step's saddles with the learned potential PET-MAD, 2 runs (77 to 101 atoms): 1,700 to 3,092 s each on 16 vCPUs (AMD EPYC).", "a search for a fragment's poses among spectators with the learned potential PET-MAD (101 atoms): 1,120 s on 16 vCPUs (Intel Xeon).", "rev-vdW-DF2 search for a saddle and its ends in our DFT code, with the learned potential PET-MAD choosing the steps, 2 runs (101 atoms): 1,278 to 1,829 s each on 16 vCPUs (AMD EPYC).", "r²SCAN+rVV10 single point on a slab in our DFT code, with a search for lower electronic states, 2 runs (88 to 101 atoms): 87 to 295 s each on 16 vCPUs (AMD EPYC, Intel Xeon).", "optB88-vdW single point on a slab in our DFT code, with a search for lower electronic states, 2 runs (88 to 101 atoms): 40 to 56 s each on 16 vCPUs (AMD EPYC, Intel Xeon).", "RPBE single point on a slab in our DFT code, with a search for lower electronic states, 2 runs (88 to 101 atoms): 24 to 43 s each on 16 vCPUs (AMD EPYC, Intel Xeon).", "rev-vdW-DF2 relaxation of a held top in our DFT code, with the learned potential PET-MAD choosing the steps, 2 runs (101 atoms): 103 to 175 s each on 16 vCPUs (Intel Xeon).", "rev-vdW-DF2 force constants of an adsorbate by finite differences in our DFT code, 3 runs (101 atoms): 238 to 364 s each on 16 vCPUs (AMD EPYC, Intel Xeon)."]}